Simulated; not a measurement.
{"property": "capture of carriers at a defect's level", "host": "cuprite Cu₂O", "formula": "Cu2O", "space_group": "Pn-3m", "defect": "Mg on a site of Cu", "symbol": "Mg_Cu", "level": "(0/-1)", "method": "Every value is calculated by DFT, and not measured, in our plane-wave PAW DFT code. Each is under its method's name: the screened hybrid HSE06; DD-r²SCAN, which is r²SCAN with a share of 1/ε∞ = 0.156 of unscreened exact exchange; the middle-range hybrid HISS; or plain r²SCAN, whose gap is too narrow. The cell has 120 sites, on r²SCAN's lattice, with one mean-value k-point and smooth cutoffs centred on 510 eV (HSE06 and HISS) and 540 eV (DD-r²SCAN and r²SCAN). Each charge's start came from a search of many sites, shapes and spins in r²SCAN and HSE06, on an earlier build. HSE06 relaxed those starts. To find two states that a downhill path joins, one charge's structure is then given the other charge and relaxed. Each method relaxed both states at those spins, and followed each along the line through the minima, with closed shells kept unpolarised. Lower electronic states were searched for at both minima's structures, and not at the other points. The points take a looser SCF tolerance than the default, which moved a test's energy by under 0.2 meV. Where the carrier leaves its orbital on the defect, the difference of the two curves is extended as a straight line. Levels have Kumagai and Oba's correction (Phys. Rev. B 89, 195205), and count from that method's own band edges. The ions beyond the cell are added, as a second vibration that a point charge displaces, to the relaxation energies, Huang–Rhys factors, light, barriers and cross-sections. Cross-sections follow Alkauskas, Yan and Van de Walle (Phys. Rev. B 90, 075202), on each method's anharmonic curves. All take HSE06's electron–phonon coupling with the bands within 26 meV of the edge, uncorrected for the cell's charge, and a point charge's Sommerfeld factor at HSE06's harmonic mean mass. That analysis is by our own code. There is no spin–orbit coupling, dispersion term, vibrational entropy or narrowing of the gap by vibrations.", "lab_check": {"result": "This kind missed most of the marks that were set before it was compared with measurements. Only its levels passed. The figures are HSE06's, mostly for Si, Ge and GaN, and no gate oxide or silicon nitride was checked.", "levels": "Passed in HSE06 and DD-r²SCAN, and missed in the other two. 55 of 57 were found, and missed by 0.13 eV on average (10% of the gap), and by up to 0.67. DD-r²SCAN's missed by 0.13, HISS's by 0.18 and r²SCAN's by 0.28. Differences within a host missed by 0.14 eV, which is 90% of their mean size, though those over 0.2 eV had the right sign in 93% of pairs. The only three in oxides (Ga₂O₃ and ZnO) were all about 0.4 eV too shallow (34 to 71% of their depth). HSE06's gaps of GaN and AlN are 8% too narrow, and the other hybrids' 5 to 16% too wide. Oxides' gaps may be further off.", "relaxation_energies": "Missed. 20 were too large by 0.17 eV on average (53% of the measured mean), as an offset and not a factor, and the other hybrids' were larger still. In GaN about 0.07 eV of that comes from how the measured ones are defined. Changes within a host were good to 28%, and those over 0.1 eV had the right sign in 96% of pairs. Ten phonon energies were 37% too low, largely as they leave out the ions beyond the cell.", "light": "Missed. All 16 energies were too low, by 0.45 eV on average (17%; DD-r²SCAN's missed by 12% and HISS's by 11%) and by up to 1.3 in ZnO, though changes over 0.2 eV within a host all had the right sign. Ten widths in GaN were within 11% on average, but their order was unreliable.", "cross_sections": "Missed badly. 30 of 44 got a value. The 16 that release under three times their relaxation energy were off by a median factor of 10, and by up to 10⁵. The other 14 were off by a median factor of about 6,000, and by up to 10¹⁰ or more, nearly all too low, as were all 7 at attractive centres.", "barriers": "Missed. The cross-sections' own had a value for only 11, which missed by 0.02 eV on average, or as much as their size. Of the 16 classical barriers on the curves, 8 were under 0.1 eV, and the rest were 0.12 to 2.3 eV. So a high barrier or a small cross-section here doesn't show that the real capture is slow."}, "known_error": "A random sample, of 69 levels of 25 defects, was repeated in HSE06 in a cell about twice as large, at one k-point. In gaps over 2 eV the levels moved by 0.3% of the gap on average, the relaxation energies by 1.5% of their mean and the barriers by 5% of theirs. In narrower gaps those were 1.3%, 7% and 27%, the last mostly in a few cases. Cross-sections typically moved under twofold, but at worst by over 10⁵ (in Ge). By the later, fuller set of those repeats, about one in nine distances between the minima, and one in seven Huang–Rhys factors, moved by 10% or more. Searching 26 crossings in all coordinates changed their barriers by about 20% of their mean, and lowered 5 by over 0.1 eV. In a small cell, VASP's HSE06 repeated 172 sums of the two relaxation energies to 0.3% of their mean in the wider gaps, and to 0.5% in the narrower. In one more it ended in another electronic state, and was 55% higher. A barrier that rests on an extended curve is rough. Searching 61 defects again, with three times the random moves, found a lower state at 7 of their 183 stable charges (4%).", "definitions": "Q is the mass-weighted distance along the straight line from the higher charge's minimum (x = 0) to the lower's (x = 1). A charge's relaxation energy is its energy at the other's structure above its own minimum. Its phonon energy is from the cell's curvature along Q about that minimum, and its Huang–Rhys factor counts the phonons in its relaxation. A barrier on the curves is the least classical energy at which the two states meet, with the carrier at its band's edge. Tunnelling or a crossing off the line can make a real activation energy far lower, and a repulsive centre's field adds to it. Marcus's is (released − λ)²/4λ, for the mean relaxation energy λ, where the two are within twofold. A capture is inverted if it releases more than the final charge's relaxation energy. Light's energies are vertical ones, between the level and that band's edge. They're given where they lie in the gap and both charges keep the carrier on the defect, and don't show that it glows. A width is at half height, for a Gaussian. It takes one vibration along the line for all those in the cell, and so is narrower than they would give wherever soft and stiff ones both take part. A cross-section is for direct capture by many phonons alone, into one final structure, and is the coefficient over √(3kT/m), with the density-of-states mass. It leaves out capture through excited or hydrogen-like states, other vibrations, Auger capture and light, so a real one can be far larger. The carrier is taken to be in its band, though many oxides trap holes by themselves. A host's atom between the sites, with an empty site beside it, has sometimes just swung aside by about 1 Å, with its bonds whole. A small v is a vacancy.", "notes_with_values_in_HSE06_unless_they_name_another_method": ["Some of these results are doubtful; see the notes after them."], "band_gap_eV": {"HSE06": 2.03, "DD-r²SCAN": 2.14, "HISS": 2.86, "r²SCAN": 0.79}, "level_above_valence_band_eV": {"HSE06": 1.69, "DD-r²SCAN": 1.71, "HISS": 2.14, "r²SCAN": 0.87}, "distance_between_the_minima_u½Å": {"HSE06": 3.16, "DD-r²SCAN": 3.98, "HISS": 3.18, "r²SCAN": 2.51}, "longest_move_of_an_atom_Å": {"HSE06": 0.23, "DD-r²SCAN": 0.3, "HISS": 0.25, "r²SCAN": 0.16}, "part_of_each_relaxation_energy_from_ions_beyond_the_cell_eV": 0.03, "states": [{"charge": 0, "net_spin_μB": 1, "structure_in_HSE06": "One O lies between the sites, with 3 Cu at 1.82 to 1.94 Å and 1 Mg at 1.91 Å. One Mg lies 0.93 Å from a 2-fold site of Cu, with 4 O at 1.91 to 2.19 Å. A 4-fold site of O is empty, 1.15 Å from the O and 2.86 Å from the Mg. Those two atoms are 1.91 Å apart. Of the host's other atoms, these have drawn together: Cu–Cu from 3.00 to 2.43 Å, Cu–Cu from 3.00 to 2.46 Å and Cu–Cu from 3.00 to 2.42 Å.", "relaxation_energy_eV": {"HSE06": 0.19, "DD-r²SCAN": 0.19, "HISS": 0.25, "r²SCAN": 0.08}, "phonon_energy_meV": {"HSE06": 11, "DD-r²SCAN": 9, "HISS": 13, "r²SCAN": 8}, "Huang_Rhys_factor": {"HSE06": 15.0, "DD-r²SCAN": 18.0, "HISS": 18.0, "r²SCAN": 6.6}}, {"charge": -1, "net_spin_μB": 0, "structure_in_HSE06": "One O lies between the sites, with 3 Cu at 1.81 to 2.02 Å and 1 Mg at 1.89 Å. One Mg lies 0.86 Å from a 2-fold site of Cu, with 4 O at 1.89 to 2.21 Å. A 4-fold site of O is empty, 1.35 Å from the O and 2.89 Å from the Mg. Those two atoms are 1.89 Å apart. Of the host's other atoms, these have drawn together: Cu–Cu from 3.00 to 2.38 Å, Cu–Cu from 3.00 to 2.52 Å and Cu–Cu from 3.00 to 2.43 Å.", "relaxation_energy_eV": {"HSE06": 0.19, "DD-r²SCAN": 0.18, "HISS": 0.27, "r²SCAN": 0.07}, "phonon_energy_meV": {"HSE06": 12, "DD-r²SCAN": 9, "HISS": 15, "r²SCAN": 7}, "Huang_Rhys_factor": {"HSE06": 13.0, "DD-r²SCAN": 16.0, "HISS": 16.0, "r²SCAN": 5.5}}], "electron_capture": {"reaction": "Mg_Cu(0) + e⁻ → Mg_Cu(-1)", "centre": "neutral", "energy_released_eV": {"HSE06": 0.34, "DD-r²SCAN": 0.44, "HISS": 0.71, "r²SCAN": -0.08}, "barrier_rests_on_an_extended_curve_in": "HISS", "barrier_on_the_curves_eV": {"HSE06": 0.04, "r²SCAN": 0.08}, "Marcus's_barrier_eV": {"HSE06": 0.03, "DD-r²SCAN": 0.09, "HISS": 0.19, "r²SCAN": 0.08}, "emitted_light_eV": {"HSE06": 0.15, "DD-r²SCAN": 0.26, "HISS": 0.44}, "its_width_at_0_K_eV": {"DD-r²SCAN": 0.14, "HISS": 0.18}, "absorbed_light_that_frees_the_carrier_eV": {"HSE06": 0.53, "DD-r²SCAN": 0.63, "HISS": 0.97}, "direct_multiphonon_cross_section_at_300_K_cm²": {"HSE06": 2.6e-14, "HISS": 2.8e-16}, "its_range_among_the_hybrids_in_decades": 2.0, "in_HSE06": {"coupling_eV_per_u½Å": 0.031, "coupling_taken_at": "Mg_Cu(-1)", "Sommerfeld_factor_at_300_K": 1.0, "coefficient_at_300_K_cm³_per_s": 3.3e-07, "cross_section_cm²": {"150 K": 2.1e-14, "450 K": 2.9e-14}, "its_activation_energy_near_300_K_eV": 0.01}}, "hole_capture": {"reaction": "Mg_Cu(-1) + h⁺ → Mg_Cu(0)", "centre": "attractive", "energy_released_eV": {"HSE06": 1.69, "DD-r²SCAN": 1.71, "HISS": 2.14, "r²SCAN": 0.87}, "barrier_rests_on_an_extended_curve_in": "HSE06, DD-r²SCAN, HISS and r²SCAN", "barrier_on_the_curves_eV": {"HSE06": "over 2.5", "DD-r²SCAN": "over 2.5", "HISS": "over 2.5"}, "Marcus's_barrier_eV": {"HSE06": "over 2.5", "DD-r²SCAN": "over 2.5", "HISS": "over 2.5", "r²SCAN": 2.09}, "emitted_light_eV": {"HSE06": 1.5, "DD-r²SCAN": 1.51, "HISS": 1.89}, "its_width_at_0_K_eV": {"HSE06": 0.15, "DD-r²SCAN": 0.15, "HISS": 0.17}, "absorbed_light_that_frees_the_carrier_eV": {"HSE06": 1.88, "DD-r²SCAN": 1.88, "HISS": 2.41}, "doubts_on_the_cross_section": "In HSE06 the capture releases over three times its relaxation energy, where one vibration gives far too little, and other routes usually take over. An attractive centre often captures much faster through its hydrogen-like states.", "direct_multiphonon_cross_section_at_300_K_cm²": {"HSE06": "under 1e-24", "HISS": "under 1e-24"}, "in_HSE06": {"coupling_eV_per_u½Å": 0.0029, "coupling_taken_at": "Mg_Cu(0)", "Sommerfeld_factor_at_300_K": 16.0}}, "agreement_between_methods": {"the_level_lies": {"in the gap's upper half": "HSE06, DD-r²SCAN and HISS", "outside the gap": "r²SCAN"}, "the_lower_barrier_on_the_curves_is": {"the electron's": "HSE06, DD-r²SCAN, HISS and r²SCAN"}, "the_electron's_capture_is": {"inverted": "HSE06, DD-r²SCAN and HISS", "not inverted": "r²SCAN"}, "the_hole's_capture_is": {"inverted": "HSE06, DD-r²SCAN, HISS and r²SCAN"}, "range_of_λ_among_the_hybrids_as_percent_of_its_mean": 36}, "atoms_in_HSE06": {"orbital_that_takes_the_carrier": "By Löwdin's projections at x = 0.5 and one k-point, which can make like atoms differ, it has 14% on Cu4 (mostly s), 13% on Cu2 (mostly d), 12% on Cu1 (mostly s), 10% on O1 (mostly p), 7% on Cu9 (mostly d) and 6% on Cu6 (mostly d), and 6% on the half of the atoms that is furthest from the defect.", "bonds_and_near_distances_that_change_most_Å_from_0_to_-1": ["Cu5–O1 2.643 → 2.387", "Cu1–Cu2 2.715 → 2.521", "Cu1–O1 1.921 → 2.020", "Cu1–Cu7 2.457 → 2.540", "O1–Cu2 1.937 → 2.010", "O4–Cu1 2.300 → 2.245"], "columns": "atom | place at x = 0, in Å from the defect's middle | move to x = 1, in Å | moments at x = 0 and 1, in μB | Bader charges likewise", "nearest_atoms": ["Mg1 | -0.64 1.44 -0.06 | 0.00 0.02 -0.07 | 0.00 0.00 | 1.74 1.73", "O1 | 0.04 -0.33 -0.29 | -0.07 0.04 -0.22 | 0.11 0.00 | -1.28 -1.32", "Cu1 | 0.06 -0.76 1.58 | 0.04 0.06 -0.12 | 0.10 0.00 | 0.39 0.28", "Cu2 | 1.97 -0.43 -0.32 | -0.02 0.00 0.09 | 0.12 0.00 | 0.46 0.38", "Cu3 | -0.68 -1.90 -0.90 | -0.05 -0.01 -0.06 | 0.02 0.00 | 0.58 0.57", "O2 | 0.54 2.94 0.32 | 0.01 -0.01 0.00 | 0.00 0.00 | -1.29 -1.29", "O3 | -1.71 1.25 -1.69 | -0.07 0.09 -0.02 | 0.00 0.00 | -1.27 -1.28", "Cu4 | 2.06 -2.12 1.40 | -0.05 0.01 0.13 | 0.08 0.00 | 0.22 0.12", "O4 | -1.34 1.02 1.97 | 0.03 -0.04 -0.04 | -0.01 0.00 | -1.24 -1.23", "Cu5 | -0.68 0.13 -2.79 | -0.02 0.04 0.04 | 0.01 0.00 | 0.60 0.61", "Cu6 | 1.72 -0.13 3.47 | 0.01 -0.01 -0.03 | 0.10 0.00 | 0.59 0.54", "Cu7 | -0.42 -2.18 3.53 | 0.03 0.02 -0.05 | 0.09 0.00 | 0.60 0.56", "Cu8 | 3.82 -2.17 -0.70 | -0.01 0.00 0.02 | 0.11 0.00 | 0.59 0.56", "Cu9 | 3.86 -0.12 1.40 | 0.03 0.01 0.04 | 0.13 0.00 | 0.59 0.55"]}, "curves_in_HSE06": {"columns": "x | Q in u½Å | the cell's energy in eV above its own minimum, of Mg_Cu(0) | of Mg_Cu(-1). Brackets mark a point that the curve leaves out, as one charge's electrons are changing their state there or before it, and a dash one that wasn't obtained.", "points": ["-3.93 | -12.43 | 2.626 | –", "-3.07 | -9.72 | 1.461 | (2.016)", "-2.13 | -6.72 | 0.631 | (1.153)", "-0.98 | -3.10 | 0.128 | 0.510", "0.00 | 0.00 | 0.000 | 0.153", "0.25 | 0.79 | 0.009 | 0.090", "0.50 | 1.58 | 0.037 | 0.042", "0.75 | 2.37 | 0.086 | 0.011", "1.00 | 3.16 | 0.156 | 0.000", "1.90 | 6.00 | 0.626 | 0.178", "2.60 | 8.22 | (1.292) | 0.660", "3.20 | 10.13 | (2.068) | 1.473", "3.73 | 11.80 | – | 2.693"]}, "host_crystal": {"primitive_cell_Å": ["4.2470 0.0000 0.0000", "0.0000 4.2470 0.0000", "0.0000 0.0000 4.2470"], "supercell_matrix": [[-2, 1, 2], [2, -2, 1], [2, 1, 2]], "nearest_image_Å": 12.7, "means_over_directions_in_HSE06": {"optical_permittivity": 6.43, "static_permittivity": 7.32, "mean_longitudinal_optical_phonon_meV": 73}, "masses_of_one_band_and_valley_in_HSE06": {"electron": {"density_of_states": 0.86, "harmonic_mean": 0.86}, "hole": {"density_of_states": 1.9, "harmonic_mean": 0.49}}}, "notes_on_the_results": {"notes_with_values_in_HSE06_unless_they_name_another_method": ["This Mg_Cu(0) lies 0.17 eV above the lowest that was found at that charge, and so is metastable. The level between the two charges' lowest states is at 1.86 eV from the valence band's edge.", "In DD-r²SCAN and r²SCAN an atom ended over 0.25 Å from its start, so the values are for another structure than HSE06's.", "In r²SCAN the level lies outside the gap, so one of the two charges would give up its carrier to a band."]}, "run_times": ["HSE06 relaxation and search for lower electronic states in our DFT code, 4 runs (120 atoms): 29 to 42 s each on one H100.", "HSE06 in our DFT code: both charges' relaxations, the points of both curves, and the searches for lower electronic states (120 atoms): 195 s on one H100.", "HSE06 relaxation of the perfect supercell, and band edges in the primitive cell, in our DFT code (120 atoms): 11 s on one H100.", "HSE06 electron–phonon couplings with the band edges in our DFT code (120 atoms): 141 s on one H100.", "DD-r²SCAN in our DFT code: both charges' relaxations, the points of both curves, and the searches for lower electronic states (120 atoms): 329 s on one H100.", "DD-r²SCAN relaxation of the perfect supercell, and band edges in the primitive cell, in our DFT code (120 atoms): 13 s on one H100.", "HISS in our DFT code: both charges' relaxations, the points of both curves, and the searches for lower electronic states (120 atoms): 266 s on one H100.", "HISS relaxation of the perfect supercell, and band edges in the primitive cell, in our DFT code (120 atoms): 23 s on one H100.", "r²SCAN in our DFT code: both charges' relaxations, the points of both curves, and the searches for lower electronic states (120 atoms): 1,240 s on 32 vCPUs (AMD EPYC 9755).", "r²SCAN relaxation of the perfect supercell, and band edges in the primitive cell, in our DFT code (120 atoms): 19 s on 32 vCPUs (AMD EPYC)."]}